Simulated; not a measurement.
{"formula": "La8RuIrPd2", "space_group": "P2/m", "property": "Mössbauer parameters", "of": {"nucleus": "193Ir"}, "method": {"name": "r²SCAN", "program": "dft", "known_error": "These runs use's own PAW data, which differ from the ground state's."}, "notes": ["Spin–orbit coupling is left out, which can move the gradients at and beside Ir. In our tests it moved some heavy elements' by next to nothing, and Bi's in Bi₂Se₃ by over half.", "Where the asymmetry is near 1, the signs and Vzz's axis say little."], "structure": {"cell": {"a": 6.255, "b": 8.85, "c": 7.065, "beta": 95.27}, "sites": [["La", "2m", 0.3938, 0, 0.2404], ["La", "2n", 0.3951, 0.5, 0.2419], ["La", "4o", 0.1126, 0.2461, 0.7715], ["Ru", "1a", 0, 0, 0], ["Ir", "1b", 0, 0.5, 0], ["Pd", "2l", 0.5, 0.2504, 0.5]], "relaxed_in": "r²SCAN", "starting_structure": "a calculated one from the Alexandria database"}, "values": {"sites": {"Ir": {"isomer_shift_mm_per_s": 3.49, "quadrupole_splitting_mm_per_s": -3.69, "Vzz_1e21_V_per_m2": -21.5, "asymmetry": 0.84, "Vzz_axis": "at 68° to its shortest bond (to La)"}}}, "ground_state": {"method": "r²SCAN", "program": "dft", "energy_above_hull_meV_per_atom": 65, "magnetic_order": "none"}, "notes_on_the_results": {"notes": ["The parameters are for atoms at rest. Velocities are for the γ ray of 73 keV. The splitting has the sign of eQVzz, for the ground level's tabulated quadrupole moment Q of +751 mb (Stone, IAEA, INDC(NDS)-0833, 2021).", "By Löwdin's projections in the DFT code, Ir's d orbitals hold 8.05 electrons, and dxy + dx²−y² − (dxz + dyz)/2 − dz² is −0.03, with z along the axis of Vzz. These counts move charge from anions to cations, so they compare only between sites with like neighbours, and to about 0.03 electron. A positive imbalance makes Vzz more positive, but uneven p orbitals, which aren't counted, often outweigh it.", "The isomer shift is against Ir metal, from the density at the nucleus by a straight line that is fitted to the measured shifts of 7 sites. So few sites make the known error itself unsure, and five of them are complex ions, which we calculated in salts of our own choice."]}, "run_times": {"this_property": ["r²SCAN single point with electric field gradients (12 atoms, 450 k-points): 2.8 min on 4 vCPUs (Intel Xeon).", "r²SCAN single point with electric field gradients on a coarser k-mesh as a check (12 atoms, 224 k-points): 2.7 min on 4 vCPUs (Intel Xeon).", "r²SCAN single point (12 atoms, 224 k-points): 53 s on 16 vCPUs (Intel Xeon).", "Together these used 36 vCPU-minutes."]}}